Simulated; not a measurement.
{"property": "core-level binding energies and their shifts (XPS)", "surface": "Ru(0001), with a quarter layer of O in hcp hollows (2×2)", "species": "BMe3 (trimethylborane), adsorbed whole. Its B is bonded to 1 O of the surface.", "structure_from": "r²SCAN+rVV10 in our DFT code relaxed it, after a search with a learned potential. It's the lowest structure found in which the adsorbate stays whole, and its reactions, which may lead lower, weren't searched for. In that functional it lies at -0.81 eV from the clean slab and the free adsorbate.", "series": ["Core levels after adsorption of compounds of B on Ru(0001), with a quarter layer of O in hcp hollows (2×2), changing the ligands", "Core levels after adsorption of the compounds MMe3 on Ru(0001), with a quarter layer of O in hcp hollows (2×2), changing the central atom M", "Core levels after adsorption of BMe3 on the metals, nitrides and oxides that meet in selective deposition, changing the surface", "Core levels after adsorption of BMe3 on Ru(0001), changing how the surface is ended"], "slab": "The slab was cut from the bulk crystal, with 4 atomic layers. The lowest 2 are held at the bulk's places. Here its cell has 64 Ru, 4 O, B, 3 C and 9 H in all, on 1.01 nm², which makes 0.99 of the added species per nm².", "definition": "A binding energy is the energy that takes one electron out of that atom's core shell, with the other electrons relaxed and the nuclei held, as in the main line of an X-ray photoelectron spectrum (XPS). It counts from the Fermi level. For a shift from a gas, the clean face's work function is added. A shift is this line less the other, so that a positive one is a higher binding energy. Its initial-state part is the change in the depth of the shell's Kohn–Sham level without a hole, and its final-state part is the rest, which is negative where the hole is better screened. Satellites, multiplets and vibrations are left out.", "method": "Plane-wave PAW DFT in VASP 6.6.1, in r²SCAN, RPBE and PBEsol, all on that one structure, with a cutoff of 450 eV, real-space projectors, Gaussian smearing of 0.15 eV, a shifted 3×3 mesh, and the Coulomb kernel cut off across the vacuum. The PAW files are Ru, O, B, C and H. Each energy is the difference of two self-consistent total energies, with and without the hole (ΔSCF). The hole is spherical and has no spin, and the rest of the core is frozen. The runs have no spin. The electron goes to the Fermi level. Our own classical correction, for a charge and its mirror image with the calculated dipole, takes out the repulsion of the hole's periodic images. Charges are Bader's, from critic2, and count the hole's own. They're only a rough guide to a shift, since a hole makes its atom's basin swell, and the border between two atoms of one element moves easily. So a species' gain of Bader electrons overstates what the hole draws from the slab, most of all where its atom is bonded to the surface. A bond here is a distance within about 0.4 Å of the sum of two covalent radii.", "scale": "The calculation gives only differences, so each functional is made to match one measured line of each element, which no shift depends on: B 1s at 199.98 eV in BCl3 gas (as given by Beach, 1985); C 1s at 290.84 eV in CH4 gas (as given by Wang and Chong, 2025); O 1s at 539.9 eV in H2O gas (as given by Ozaki et al., 2016); Ru 3d5/2 at 280 eV from the Fermi level in ruthenium (as given by the X-Ray Data Booklet).", "known_errors": "Our lab check was on faces of metals, clean and with atoms or small molecules. r²SCAN missed 19 measured shifts of the substrate's own top atoms by 0.07 eV on average, or 20% of their mean size (RPBE by 0.06 eV and PBEsol by 0.06 eV), and by 0.1 at most, and had the right sign in 15 of the 15 of 0.2 eV or more. It missed 34 binding energies by 0.20 eV on average, or 0.05% (RPBE by 0.26 eV and PBEsol by 0.27 eV), and by 0.7 at most. In a change of those from one species or surface to another it missed by 0.29 eV, or 23% of the changes' mean size. That met our own marks. It had no case like this one, with such a species on this sort of substrate, so these values' errors may be larger. On the molecules by which we chose the PAW files, r²SCAN's shifts differed on average from those of all-electron PySCF, whose whole core relaxes, by 0.10 eV for B (3%; 5 molecules; 0.12 eV in the final-state part alone), 0.05 eV for C (1%; 10 molecules; 0.03 eV in the final-state part alone), 0.03 eV for O (2%; 8 molecules; 0.05 eV in the final-state part alone) and 0.34 eV for Ru (5%; 3 molecules; 0.07 eV in the final-state part alone). In tests on Al, Cu or Ru, a line moved by 0.02 eV on average and 0.07 at most with the holes twice as far apart, at the same coverage (6 holes, in PBEsol); by 0.01 eV on average and 0.02 at most with a finer k-mesh (6 holes, in PBEsol); by 0.04 eV on average and 0.14 at most with a cutoff of 600 eV and exact projectors (6 holes, in r²SCAN). At the top of a tall species the holes' distance moved one by 0.11 eV. No thicker slab of a metal was tested. No shift of a surface species from a free molecule was checked against measurements, and such a one also has the error of the face's vacuum level. The lines are for this coverage, and include the field of the species in the other cells. In three PBEsol tests outside metals, a quarter of the coverage moved a line by 0.14 to 0.37 eV, or 14 to 27% of the species' change to the vacuum level. A line also depends on its structure: bonds 0.02 Å shorter moved one molecule's Hf 4f by 0.22 eV.", "substrate": {"about": "Its own lines are of a hole in a supercell of 96 atoms of the bulk crystal, at the slab's calculated lattice. The scales' crystals have lattices of their own, so even a pure metal's line can differ a little from the one that sets its scale.", "binding_energy_eV": {"Ru 3d5/2": {"r²SCAN": 279.99, "RPBE": 280.0, "PBEsol": 279.99}}, "clean_face's_work_function_eV": {"r²SCAN": 5.21, "RPBE": 5.02, "PBEsol": 5.3}, "work_function_with_the_species_in_r²SCAN_eV": 5.32}, "lines": [{"line": "B 1s", "atom": "B1", "which_is": "B in BMe3, bonded to 3 C, and to O of the surface", "atoms_like_it_with_itself": 1, "bond_lengths_ang": {"C": [1.61, 1.61, 1.64], "surface O": [1.64]}, "height_over_the_clean_face's_outermost_heavy_atom_ang": 1.6, "binding_energy_eV": {"r²SCAN": 188.14, "RPBE": 188.5, "PBEsol": 188.36}, "shifts": [{"from": "free BMe3's B bonded to 3 C", "eV": {"r²SCAN": -2.57, "RPBE": -2.65, "PBEsol": -2.5}, "initial-state_part_in_r²SCAN_eV": 0.19, "final-state_part_in_r²SCAN_eV": -2.76}], "in_r²SCAN": {"bader_charge_without_and_with_the_hole_e": [2.01, 0.41], "species'_gain_of_bader_electrons_with_the_hole": 0.58, "correction_for_the_hole's_images_already_included_eV": -0.08}}, {"line": "C 1s", "atom": "C2", "which_is": "C in BMe3, bonded to 3 H and B", "atoms_like_it_with_itself": 2, "bond_lengths_ang": {"H": [1.09, 1.1, 1.1], "B": [1.61]}, "height_over_the_clean_face's_outermost_heavy_atom_ang": 2.3, "binding_energy_eV": {"r²SCAN": 282.48, "RPBE": 282.59, "PBEsol": 282.49}, "shifts": [{"from": "free BMe3's C bonded to 3 H and B", "eV": {"r²SCAN": -2.2, "RPBE": -2.27, "PBEsol": -2.15}, "initial-state_part_in_r²SCAN_eV": -0.11, "final-state_part_in_r²SCAN_eV": -2.09}], "in_r²SCAN": {"bader_charge_without_and_with_the_hole_e": [-0.57, -1.33], "species'_gain_of_bader_electrons_with_the_hole": 0.28, "range_of_the_like_atoms'_initial-state_shifts_from_this_one_eV": [0.0, 0.07], "correction_for_the_hole's_images_already_included_eV": -0.17}}, {"line": "C 1s", "atom": "C3", "which_is": "C in BMe3, bonded to 3 H and B", "atoms_like_it_with_itself": 1, "bond_lengths_ang": {"H": [1.1, 1.1, 1.13], "B": [1.64]}, "height_over_the_clean_face's_outermost_heavy_atom_ang": 1.6, "binding_energy_eV": {"r²SCAN": 282.67, "RPBE": 282.73, "PBEsol": 282.69}, "shifts": [{"from": "free BMe3's C bonded to 3 H and B", "eV": {"r²SCAN": -2.0, "RPBE": -2.13, "PBEsol": -1.96}, "initial-state_part_in_r²SCAN_eV": 0.85, "final-state_part_in_r²SCAN_eV": -2.85}], "in_r²SCAN": {"bader_charge_without_and_with_the_hole_e": [-0.54, -1.31], "species'_gain_of_bader_electrons_with_the_hole": 0.37, "correction_for_the_hole's_images_already_included_eV": -0.06}}, {"line": "O 1s", "atom": "O4", "which_is": "surface O bonded to 3 Ru, and to B of the species", "atoms_like_it_with_itself": 1, "bond_lengths_ang": {"Ru": [2.04, 2.04, 2.08], "species B": [1.64]}, "height_over_the_clean_face's_outermost_heavy_atom_ang": 0.1, "binding_energy_eV": {"r²SCAN": 530.6, "RPBE": 530.7, "PBEsol": 530.95}, "in_r²SCAN": {"bader_charge_without_and_with_the_hole_e": [-1.07, -0.76], "correction_for_the_hole's_images_already_included_eV": 0.0}}], "agreement_of_the_functionals": {"shifts_whose_sign_they_agree_on": 3, "shifts_whose_sign_they_disagree_on": 0, "their_mean_span": "0.15 eV, or 7% of the shifts' mean size"}, "clean_face's_top_atoms'_binding_energies_in_r²SCAN_eV": ["O bonded to 3 Ru, 0.0 Å deep: 530.12"], "structure": {"about": "In Å, with z along the outward normal. The atoms with lines are numbered, and the rest of the species and the slab's nearest atoms follow.", "cell_ang": [[10.788, 0.0, 0.0], [-5.394, 9.343, 0.0], [0.0, 0.0, 21.0]], "atoms": ["B1 0.00 0.00 0.00", "C2 -1.33 0.61 0.67", "C3 1.24 1.06 -0.07", "O4 -0.42 -0.21 -1.57", "H -1.18 0.84 1.73", "H -2.17 -0.10 0.61", "H -1.65 1.54 0.19", "H 1.83 1.09 0.86", "H 2.02 0.73 -0.82", "H 0.94 2.10 -0.28", "C 0.42 -1.47 0.49", "H 0.59 -1.49 1.57", "H 1.34 -1.84 0.02", "H -0.37 -2.21 0.29", "Ru 0.97 -1.09 -2.79", "Ru -0.49 1.42 -2.80", "Ru -1.90 -1.06 -2.75", "Ru 2.20 1.30 -2.83", "Ru 0.79 3.62 -2.77", "O 2.22 4.43 -1.64", "Ru 3.50 -1.07 -2.77", "O 4.93 -0.25 -1.64", "Ru 2.22 -3.27 -2.77", "Ru -0.47 -0.24 -4.90", "Ru -0.48 -3.35 -2.86", "Ru -3.17 1.31 -2.86", "Ru -5.87 1.40 -2.76"]}, "run_times": ["the ground state of a slab in VASP, in PBEsol and then RPBE and then r²SCAN (81 atoms): 1,599 s on 16 vCPUs (AMD EPYC).", "a core hole of a slab in VASP, in PBEsol and then RPBE and then r²SCAN, 4 runs (81 atoms): 1,213 to 1,561 s each on 16 vCPUs (AMD EPYC, Intel Xeon)."]}